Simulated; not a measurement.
{"formula": "Y4N3F", "space_group": "Cmmm", "property": "Bader charges", "method": {"name": "r²SCAN, with Bader's analysis of the density", "program": "our DFT code", "known_error": "In our tests on over 100 crystals, our DFT code's and VASP's mean charges of an element differed by 0.01 e in the median, and by about 0.3 e at most, in perchlorates, where our DFT code's match a calculation with all the electrons."}, "notes": ["Sites are numbered by element in the order of the structure's list, and are given only where an element's atoms differ by 0.05 e or more.", "A Bader charge is not an oxidation state: in a salt it's usually smaller, and in an alloy it also counts how the atoms share the space.", "Our own script averages the atoms' charges, and gives any maximum of the density on a bond between two like atoms of a non-metal or metalloid to those atoms.", "Electrons between the atoms, as in an electride, count as an atom's unless the density has a maximum there."], "structure": {"cell": {"a": 6.958, "b": 9.768, "c": 3.456}, "sites": [["Y", "4g", 0.2683, 0, 0], ["Y", "4j", 0, 0.2583, 0.5], ["N", "2c", 0.5, 0, 0.5], ["N", "4e", 0.25, 0.25, 0], ["F", "2d", 0, 0, 0.5]], "relaxed_in": "r²SCAN", "starting_structure": "a calculated one from the Alexandria database"}, "values": {"mean_charges_e": {"Y": 1.78, "N": -2.06, "F": -0.93}, "charges_of_unlike_sites_e": {"Y1": 1.73, "Y2": 1.84}, "mean_basin_volumes_Å3": {"Y": 14.0, "N": 16.3, "F": 12.5}}, "ground_state": {"method": "r²SCAN", "program": "our DFT code", "energy_above_hull_meV_per_atom": 94, "magnetic_order": "none"}, "run_times": {"this_property": ["Our DFT code, r²SCAN single point with Bader charges (8 atoms, 686 k-points): 13 s on 4 vCPUs (AMD EPYC)."]}}